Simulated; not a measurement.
{"property": "capture of carriers at a defect's level", "host": "α-Al₂O₃", "formula": "Al2O3", "space_group": "R-3c", "defect": "Y on a site of Al next to an interstitial H", "symbol": "Y_Al–H_i", "level": "(0/-1)", "method": "Every value is calculated by DFT, and not measured, in our plane-wave PAW DFT code. Each is under its method's name: the screened hybrid HSE06; DD-r²SCAN, which is r²SCAN with a share of 1/ε∞ = 0.322 of unscreened exact exchange; the middle-range hybrid HISS; or plain r²SCAN, whose gap is too narrow. The cell has 190 sites, on r²SCAN's lattice, with one mean-value k-point and smooth cutoffs centred on 510 eV (HSE06 and HISS) and 540 eV (DD-r²SCAN and r²SCAN). Each charge's start came from a search of many sites, shapes and spins in r²SCAN and HSE06, on an earlier build. HSE06 relaxed those starts. To find two states that a downhill path joins, one charge's structure is then given the other charge and relaxed. Each method relaxed both states at those spins, and followed each along the line through the minima, with closed shells kept unpolarised. Lower electronic states were searched for at both minima's structures, and not at the other points. The points take a looser SCF tolerance than the default, which moved a test's energy by under 0.2 meV. Where the carrier leaves its orbital on the defect, the difference of the two curves is extended as a straight line. Levels have Kumagai and Oba's correction (Phys. Rev. B 89, 195205), and count from that method's own band edges. The ions beyond the cell are added, as a second vibration that a point charge displaces, to the relaxation energies, Huang–Rhys factors, light, barriers and cross-sections. Cross-sections follow Alkauskas, Yan and Van de Walle (Phys. Rev. B 90, 075202), on each method's anharmonic curves. All take HSE06's electron–phonon coupling with the bands within 26 meV of the edge, uncorrected for the cell's charge, and a point charge's Sommerfeld factor at HSE06's harmonic mean mass. That analysis is by our own code. There is no spin–orbit coupling, dispersion term, vibrational entropy or narrowing of the gap by vibrations.", "lab_check": {"result": "This kind missed most of the marks that were set before it was compared with measurements. Only its levels passed. The figures are HSE06's, mostly for Si, Ge and GaN, and no gate oxide or silicon nitride was checked.", "levels": "Passed in HSE06 and DD-r²SCAN, and missed in the other two. 55 of 57 were found, and missed by 0.13 eV on average (10% of the gap), and by up to 0.67. DD-r²SCAN's missed by 0.13, HISS's by 0.18 and r²SCAN's by 0.28. Differences within a host missed by 0.14 eV, which is 90% of their mean size, though those over 0.2 eV had the right sign in 93% of pairs. The only three in oxides (Ga₂O₃ and ZnO) were all about 0.4 eV too shallow (34 to 71% of their depth). HSE06's gaps of GaN and AlN are 8% too narrow, and the other hybrids' 5 to 16% too wide. Oxides' gaps may be further off.", "relaxation_energies": "Missed. 20 were too large by 0.17 eV on average (53% of the measured mean), as an offset and not a factor, and the other hybrids' were larger still. In GaN about 0.07 eV of that comes from how the measured ones are defined. Changes within a host were good to 28%, and those over 0.1 eV had the right sign in 96% of pairs. Ten phonon energies were 37% too low, largely as they leave out the ions beyond the cell.", "light": "Missed. All 16 energies were too low, by 0.45 eV on average (17%; DD-r²SCAN's missed by 12% and HISS's by 11%) and by up to 1.3 in ZnO, though changes over 0.2 eV within a host all had the right sign. Ten widths in GaN were within 11% on average, but their order was unreliable.", "cross_sections": "Missed badly. 30 of 44 got a value. The 16 that release under three times their relaxation energy were off by a median factor of 10, and by up to 10⁵. The other 14 were off by a median factor of about 6,000, and by up to 10¹⁰ or more, nearly all too low, as were all 7 at attractive centres.", "barriers": "Missed. The cross-sections' own had a value for only 11, which missed by 0.02 eV on average, or as much as their size. Of the 16 classical barriers on the curves, 8 were under 0.1 eV, and the rest were 0.12 to 2.3 eV. So a high barrier or a small cross-section here doesn't show that the real capture is slow."}, "known_error": "A random sample, of 69 levels of 25 defects, was repeated in HSE06 in a cell about twice as large, at one k-point. In gaps over 2 eV the levels moved by 0.3% of the gap on average, the relaxation energies by 1.5% of their mean and the barriers by 5% of theirs. In narrower gaps those were 1.3%, 7% and 27%, the last mostly in a few cases. Cross-sections typically moved under twofold, but at worst by over 10⁵ (in Ge). By the later, fuller set of those repeats, about one in nine distances between the minima, and one in seven Huang–Rhys factors, moved by 10% or more. Searching 26 crossings in all coordinates changed their barriers by about 20% of their mean, and lowered 5 by over 0.1 eV. In a small cell, VASP's HSE06 repeated 172 sums of the two relaxation energies to 0.3% of their mean in the wider gaps, and to 0.5% in the narrower. In one more it ended in another electronic state, and was 55% higher. A barrier that rests on an extended curve is rough. Searching 61 defects again, with three times the random moves, found a lower state at 7 of their 183 stable charges (4%).", "definitions": "Q is the mass-weighted distance along the straight line from the higher charge's minimum (x = 0) to the lower's (x = 1). A charge's relaxation energy is its energy at the other's structure above its own minimum. Its phonon energy is from the cell's curvature along Q about that minimum, and its Huang–Rhys factor counts the phonons in its relaxation. A barrier on the curves is the least classical energy at which the two states meet, with the carrier at its band's edge. Tunnelling or a crossing off the line can make a real activation energy far lower, and a repulsive centre's field adds to it. Marcus's is (released − λ)²/4λ, for the mean relaxation energy λ, where the two are within twofold. A capture is inverted if it releases more than the final charge's relaxation energy. Light's energies are vertical ones, between the level and that band's edge. They're given where they lie in the gap and both charges keep the carrier on the defect, and don't show that it glows. A width is at half height, for a Gaussian. It takes one vibration along the line for all those in the cell, and so is narrower than they would give wherever soft and stiff ones both take part. A cross-section is for direct capture by many phonons alone, into one final structure, and is the coefficient over √(3kT/m), with the density-of-states mass. It leaves out capture through excited or hydrogen-like states, other vibrations, Auger capture and light, so a real one can be far larger. The carrier is taken to be in its band, though many oxides trap holes by themselves. A host's atom between the sites, with an empty site beside it, has sometimes just swung aside by about 1 Å, with its bonds whole. A small v is a vacancy.", "notes_with_values_in_HSE06_unless_they_name_another_method": ["Some of these results are doubtful; see the notes after them."], "band_gap_eV": {"HSE06": 8.11, "DD-r²SCAN": 10.15, "HISS": 9.45, "r²SCAN": 7.15}, "level_above_valence_band_eV": {"HSE06": 4.06, "DD-r²SCAN": 5.17, "HISS": 4.68, "r²SCAN": 3.33}, "distance_between_the_minima_u½Å": {"HSE06": 2.04, "DD-r²SCAN": 2.09, "HISS": 2.19, "r²SCAN": 1.99}, "longest_move_of_an_atom_Å": {"HSE06": 0.26, "DD-r²SCAN": 0.28, "HISS": 0.28, "r²SCAN": 0.26}, "part_of_each_relaxation_energy_from_ions_beyond_the_cell_eV": 0.39, "states": [{"charge": 0, "net_spin_μB": 1, "structure_in_HSE06": "One Y lies on a 6-fold site of Al, with 1 H at 1.97 Å and 6 O at 2.08 to 2.22 Å. One H lies between the sites, with 3 O at 1.73 to 2.06 Å, 1 Al at 1.83 Å and 1 Y at 1.97 Å. Those two atoms are 1.97 Å apart.", "relaxation_energy_eV": {"HSE06": 1.9, "DD-r²SCAN": 2.07, "HISS": 2.09, "r²SCAN": 1.79}, "phonon_energy_meV": {"HSE06": 57, "DD-r²SCAN": 59, "HISS": 55, "r²SCAN": 57}, "Huang_Rhys_factor": {"HSE06": 30.0, "DD-r²SCAN": 32.0, "HISS": 34.0, "r²SCAN": 28.0}}, {"charge": -1, "net_spin_μB": 0, "structure_in_HSE06": "One Y lies on a 6-fold site of Al, with 1 H at 1.83 Å and 6 O at 2.10 to 2.26 Å. One H lies between the sites, with 1 Al at 1.60 Å and 1 Y at 1.83 Å. Those two atoms are 1.83 Å apart.", "relaxation_energy_eV": {"HSE06": 2.08, "DD-r²SCAN": 2.25, "HISS": 2.08, "r²SCAN": 2.03}, "phonon_energy_meV": {"HSE06": 59, "DD-r²SCAN": 60, "HISS": 57, "r²SCAN": 60}, "Huang_Rhys_factor": {"HSE06": 32.0, "DD-r²SCAN": 34.0, "HISS": 33.0, "r²SCAN": 31.0}}], "electron_capture": {"reaction": "Y_Al–H_i(0) + e⁻ → Y_Al–H_i(-1)", "centre": "neutral", "energy_released_eV": {"HSE06": 4.05, "DD-r²SCAN": 4.98, "HISS": 4.77, "r²SCAN": 3.82}, "Marcus's_barrier_eV": {"HSE06": 0.53, "DD-r²SCAN": 0.92, "HISS": 0.87, "r²SCAN": 0.48}, "emitted_light_eV": {"HSE06": 1.97, "DD-r²SCAN": 2.73, "HISS": 2.69, "r²SCAN": 1.79}, "its_width_at_0_K_eV": {"HSE06": 0.88, "DD-r²SCAN": 0.92, "HISS": 0.83, "r²SCAN": 0.87}, "absorbed_light_that_frees_the_carrier_eV": {"HSE06": 5.95, "DD-r²SCAN": 7.05, "HISS": 6.86, "r²SCAN": 5.61}, "direct_multiphonon_cross_section_at_300_K_cm²": {"HSE06": 9.5e-19, "DD-r²SCAN": 1.1e-21, "r²SCAN": 3.9e-18}, "its_range_among_the_hybrids_in_decades": 2.9, "in_HSE06": {"coupling_eV_per_u½Å": 0.06, "coupling_taken_at": "Y_Al–H_i(-1)", "Sommerfeld_factor_at_300_K": 1.0, "coefficient_at_300_K_cm³_per_s": 1.8e-11, "cross_section_cm²": {"150 K": 5.2e-19, "450 K": 2.8e-18}, "its_activation_energy_near_300_K_eV": 0.05}}, "hole_capture": {"reaction": "Y_Al–H_i(-1) + h⁺ → Y_Al–H_i(0)", "centre": "attractive", "energy_released_eV": {"HSE06": 4.06, "DD-r²SCAN": 5.17, "HISS": 4.68, "r²SCAN": 3.33}, "Marcus's_barrier_eV": {"HSE06": 0.54, "DD-r²SCAN": 1.05, "HISS": 0.81, "r²SCAN": 0.26}, "emitted_light_eV": {"HSE06": 2.17, "DD-r²SCAN": 3.1, "HISS": 2.59, "r²SCAN": 1.54}, "its_width_at_0_K_eV": {"HSE06": 0.79, "DD-r²SCAN": 0.83, "HISS": 0.84, "r²SCAN": 0.76}, "absorbed_light_that_frees_the_carrier_eV": {"HSE06": 6.14, "DD-r²SCAN": 7.42, "HISS": 6.76, "r²SCAN": 5.36}, "doubts_on_the_cross_section": "An attractive centre often captures much faster through its hydrogen-like states.", "direct_multiphonon_cross_section_at_300_K_cm²": {"HSE06": 4.8e-19, "DD-r²SCAN": 8.4e-24, "r²SCAN": 1.9e-16}, "its_range_among_the_hybrids_in_decades": 4.8, "in_HSE06": {"coupling_eV_per_u½Å": 0.07, "coupling_taken_at": "Y_Al–H_i(0)", "Sommerfeld_factor_at_300_K": 15.0, "coefficient_at_300_K_cm³_per_s": 3.8e-12, "cross_section_cm²": {"150 K": 3.8e-19, "450 K": 1.3e-18}, "its_activation_energy_near_300_K_eV": 0.04}}, "agreement_between_methods": {"the_level_lies": {"in the gap's upper half": "HSE06 and DD-r²SCAN", "in the gap's lower half": "HISS and r²SCAN"}, "the_lower_barrier_on_the_curves_is": {"the electron's": "HSE06, DD-r²SCAN and r²SCAN", "neither, within 0.05 eV or both too high": "HISS"}, "the_electron's_capture_is": {"inverted": "HSE06, DD-r²SCAN, HISS and r²SCAN"}, "the_hole's_capture_is": {"inverted": "HSE06, DD-r²SCAN, HISS and r²SCAN"}, "range_of_λ_among_the_hybrids_as_percent_of_its_mean": 8}, "atoms_in_HSE06": {"orbital_that_takes_the_carrier": "By Löwdin's projections at x = 0.5 and one k-point, which can make like atoms differ, it has 44% on H1 (mostly s), 15% on Y1 (mostly d), 12% on O1 (mostly p), 7% on O2 (mostly p) and 7% on O3 (mostly p), and 1% on the half of the atoms that is furthest from the defect.", "bonds_and_near_distances_that_change_most_Å_from_0_to_-1": ["H1–O1 1.73 → 2.10", "Al1–H1 1.828 → 1.596", "O12–Al1 1.925 → 2.103", "O11–Al1 1.938 → 2.103", "O10–Al1 1.941 → 2.102", "Y1–H1 1.968 → 1.834", "O3–Al2 1.978 → 1.890"], "columns": "atom | place at x = 0, in Å from the defect's middle | move to x = 1, in Å | moments at x = 0 and 1, in μB | Bader charges likewise", "nearest_atoms": ["Y1 | 0.08 0.10 0.97 | -0.01 -0.01 -0.07 | 0.15 0.00 | 2.15 2.12", "H1 | -0.08 -0.10 -0.97 | 0.16 0.19 0.05 | 0.36 0.00 | -0.08 -0.69", "O1 | -0.85 -1.33 -1.91 | -0.07 -0.10 -0.04 | 0.15 0.00 | -1.64 -1.73", "Al1 | 0.09 0.11 -2.78 | -0.01 -0.01 0.26 | 0.05 0.00 | 2.58 2.57", "O2 | -0.67 1.60 -1.90 | -0.07 0.12 -0.06 | 0.07 0.00 | -1.70 -1.73", "O3 | 1.76 -0.01 -1.89 | 0.14 -0.01 -0.06 | 0.06 0.00 | -1.70 -1.73", "O4 | 1.16 1.72 0.23 | 0.02 0.03 0.02 | 0.01 0.00 | -1.66 -1.66", "O5 | 0.95 -1.66 0.24 | 0.02 -0.03 0.01 | 0.03 0.00 | -1.65 -1.66", "O6 | -1.88 0.21 0.24 | -0.03 0.01 0.01 | 0.03 0.00 | -1.65 -1.66", "O7 | 1.63 0.16 2.56 | 0.00 -0.01 -0.01 | 0.00 0.00 | -1.67 -1.68", "O8 | -0.75 1.40 2.56 | 0.01 0.00 -0.01 | 0.00 0.00 | -1.67 -1.68", "O9 | -0.64 -1.28 2.56 | 0.00 0.00 -0.01 | 0.00 0.00 | -1.67 -1.68", "O10 | -1.38 0.09 -4.05 | -0.01 0.01 0.02 | 0.00 0.00 | -1.73 -1.72", "O11 | 0.81 -1.17 -4.06 | -0.01 -0.01 0.03 | 0.00 0.00 | -1.73 -1.72", "O12 | 0.81 1.36 -4.06 | 0.01 0.00 0.03 | 0.00 0.00 | -1.73 -1.72", "Al2 | 2.46 -1.29 -3.23 | 0.00 0.01 -0.01 | 0.00 0.00 | 2.59 2.59"]}, "curves_in_HSE06": {"columns": "x | Q in u½Å | the cell's energy in eV above its own minimum, of Y_Al–H_i(0) | of Y_Al–H_i(-1). Brackets mark a point that the curve leaves out, as one charge's electrons are changing their state there or before it, and a dash one that wasn't obtained.", "points": ["-1.24 | -2.52 | 2.593 | (7.368)", "-0.91 | -1.86 | 1.402 | 5.740", "-0.60 | -1.23 | 0.605 | 4.186", "-0.30 | -0.61 | 0.146 | 2.803", "0.00 | 0.00 | 0.000 | 1.686", "0.25 | 0.51 | 0.099 | 0.957", "0.50 | 1.02 | 0.390 | 0.429", "0.75 | 1.53 | 0.861 | 0.108", "1.00 | 2.04 | 1.500 | 0.000", "1.29 | 2.62 | 2.414 | 0.143", "1.58 | 3.23 | 3.554 | 0.603", "1.89 | 3.85 | 4.860 | 1.399", "2.21 | 4.51 | (6.342) | 2.595"]}, "host_crystal": {"primitive_cell_Å": ["-4.7596 0.0000 0.0000", "2.3798 -4.1219 0.0000", "-2.3798 1.3740 4.3321"], "supercell_matrix": [[-2, -3, -1], [0, 2, -1], [3, 0, -1]], "nearest_image_Å": 12.7, "means_over_directions_in_r²SCAN": {"optical_permittivity": 3.1, "static_permittivity": 10.1, "mean_longitudinal_optical_phonon_meV": 108}, "masses_of_one_band_and_valley_in_HSE06": {"electron": {"density_of_states": 0.38, "harmonic_mean": 0.38}, "hole": {"density_of_states": 2.1, "harmonic_mean": 0.9}}}, "notes_on_the_results": {"notes_with_values_in_HSE06_unless_they_name_another_method": ["This Y_Al–H_i(0) lies 0.08 eV above the lowest that was found at that charge, and so is metastable. The level between the two charges' lowest states is at 4.14 eV from the valence band's edge.", "Y_Al–H_i(0) is never the lowest charge (a negative U), by at least 1.10 eV: +1 and -1 are equal at 5.25 eV from the valence band's edge.", "In HISS an atom ended over 0.25 Å from its start, so the values are for another structure than HSE06's."]}, "run_times": ["HSE06 relaxation and search for lower electronic states in our DFT code, 4 runs (191 atoms): 18 to 30 s each on one H100.", "HSE06 in our DFT code: both charges' relaxations, the points of both curves, and the searches for lower electronic states (191 atoms): 143 s on one H100.", "HSE06 relaxation of the perfect supercell, and band edges in the primitive cell, in our DFT code (190 atoms): 22 s on one H200.", "HSE06 electron–phonon couplings with the band edges in our DFT code (191 atoms): 103 s on one H100.", "DD-r²SCAN in our DFT code: both charges' relaxations, the points of both curves, and the searches for lower electronic states (191 atoms): 224 s on one H100.", "DD-r²SCAN relaxation of the perfect supercell, and band edges in the primitive cell, in our DFT code (190 atoms): 14 s on one H200.", "HISS in our DFT code: both charges' relaxations, the points of both curves, and the searches for lower electronic states (191 atoms): 235 s on one H100.", "HISS relaxation of the perfect supercell, and band edges in the primitive cell, in our DFT code (190 atoms): 28 s on one H200.", "r²SCAN in our DFT code: both charges' relaxations, the points of both curves, and the searches for lower electronic states (191 atoms): 673 s on 32 vCPUs (AMD EPYC 9755).", "r²SCAN relaxation of the perfect supercell, and band edges in the primitive cell, in our DFT code (190 atoms): 12 s on 32 vCPUs (AMD EPYC)."]}